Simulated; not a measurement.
{"formula": "CdZn3Se4", "space_group": "P-43m", "property": "core-level shift in X-ray photoemission", "of": {"line": "Zn 2p", "reference": "zinc, in space group 194"}, "method": {"name": "r²SCAN without spin–orbit coupling, with a core electron taken out of one atom in a supercell of 32 atoms, and the valence electrons relaxed (ΔSCF). Our own script subtracts the reference crystal's result", "program": "VASP 6.6.1, with our DFT code and pydefect 0.10.1 for a charged supercell's images", "known_error": "In our tests on 31 lines of mostly covalent crystals with a gap and no oxygen or halogen, it missed the measured shifts by 0.3 eV on average, usually too high, and by about 0.9 in diamond, AlN and ZnS, while in ionic oxides most shifts were about 1 eV too high."}, "notes": ["The hole leaves the supercell charged. The screening part includes a correction of +0.35 eV for its periodic images, with the electrons' permittivity of 6.5 that our DFT code gives in r²SCAN.", "Counted from the valence band's top, as the known error's measurements of such crystals are too, a shift tells as much of that top as of the atom's charge. Counted from the Fermi level, as most spectra are, the line would lie higher by up to that top's real distance from the conduction band. The top is r²SCAN's, whose error differs between kinds of state, so a small shift between two crystals with unlike tops may be the functional's.", "A positive shift is a higher binding energy than the reference's. The initial-state part is from the level's depth in the ground state, and the screening part is positive where the hole is screened less well than in the reference. Satellites, vibrations and surfaces are left out.", "The level's depth is from the crystal's own cell, and the screening part from two runs of the supercell with the same settings, with the hole and without. There the hole's atom is a species of its own, and the others may have softer PAW files.", "The reference was calculated at its measured structure.", "The remaining notes are on the crystal's structure and ground state.", "The gap in r²SCAN is typically 20 to 30% too narrow, by our tests."], "caution": "The crystal's structure or ground state is in some doubt; see the notes after the results.", "structure": {"cell": {"a": 5.783}, "sites": [["Cd", "1a", 0, 0, 0], ["Zn", "3c", 0, 0.5, 0.5], ["Se", "4e", 0.2615, 0.2615, 0.2615]], "relaxed_in": "r²SCAN", "starting_structure": "a calculated one from the Materials Project"}, "values": {"binding_energy_from_the_valence_band_top_eV": 1021.17, "binding_energy_shift_eV": -0.63, "initial_state_part_eV": -1.77, "screening_part_eV": 1.14, "counted_from": "the valence band's top", "reference_counted_from": "the Fermi level"}, "ground_state": {"method": "r²SCAN", "program": "our DFT code", "energy_above_hull_meV_per_atom": 14, "magnetic_order": "none"}, "notes_on_the_results": {"notes": ["The remaining notes are on the crystal's structure and ground state.", "Learned potentials relaxed some other structures of this formula and put them higher, and DFT didn't calculate them, so one may still be lower."]}, "run_times": {"this_property": ["Our DFT code, r²SCAN DFPT permittivity and Born charges with their ground state (8 atoms, 5×5×5 k-mesh, 7×7×7 k-mesh for the density and further k-points of its own for the field's response): 71 s on 4 vCPUs (AMD EPYC).", "pydefect, image-charge correction: 2 s on 4 vCPUs (AMD EPYC).", "Its runs, timed or not, include those on its reference."]}}